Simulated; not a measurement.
{"material": "amorphous SiO₂/largely crystalline HfO₂ with an oxide layer of 50% In and 50% Th", "family": "dipole layers between amorphous silica and largely crystalline hafnia", "design": {"dopant": "Th", "codopant": "In", "share": 50}, "added_cations_1e14_per_cm2": {"In": 3.63, "Th": 3.63}, "method": "Learned potentials made this structure. NEP89 quenched the two films, and PET-MAD relaxed them, and then, with every mass set to 25 u, melted the middle of the stack at 5000 K, held it at 3200 K for 4.5 ps, cooled it to 1400 K in 9 ps and then to 100 K, and relaxed it. r²SCAN at 500 eV (PAW, Γ point, dipole correction) then relaxed it for up to 12 steps, towards 0.12 eV/Å. Atoms tagged 0 stayed where the potentials put them, and those tagged 2 moved as one body. The undoped stacks' and crystalline oxides' values were calculated beforehand in the DFT code, with the same PAW files. A threshold shift is the vacuum step of a blank, which is the same stack with a layer of HfO₂, less this stack's.", "check_against_measurements": "This method missed its check: for six elements, differences between mean shifts were 0.32 V off, where 0.25 was allowed and predicting no change gives 0.44. That supports a large change's direction, and not its size. The other quantities are unchecked. No measured shift was compared for In. No measured shift was compared for Th.", "limits": "There is no silicon channel, gate metal or fixed charge, and the layer was put at the interface by hand. The potentials have no explicit long-range electrostatics. PET-MAD's energies favour large dipoles more than r²SCAN's do, so it probably exaggerates differences between layers. The slab's free faces can set its gap. The melt's height is fixed by an assumed volume for each oxide, which the added thickness mostly repeats.", "note": "This is one small glass. Its step scatters from glass to glass by 0.6 to 1.2 V, depending on the layer, so only the mean of many is a prediction. A state's shares are as the DFT code divides it among the atoms, and another division would give other shares.", "zero_of_the_shifts": "The blank only adds HfO₂ to HfO₂, which should shift nothing, yet its vacuum step lies 0.26 ± 0.05 V from that of the stack with no layer, for an unknown cause. So the zero of these shifts is unsure by about that much, and those from the blank were mostly more negative than the measured ones. This layer's mean shift is negative from the blank and positive from the stack with no layer, so the calculation doesn't show which way it moves a threshold.", "threshold_shift_of_all_cells_V": {"mean": -0.2, "standard_error": 0.065, "cells": 126, "mean_from_the_stack_with_no_layer": 0.063}, "r2SCAN": {"vacuum_step_hafnia_less_silica_eV": -1.492, "slab_gap_eV": 3.989, "highest_filled_state_shares": {"O": 0.95, "Si": 0.0, "Hf": 0.04, "In": 0.0, "Th": 0.0}, "lowest_empty_state_shares": {"O": 0.55, "Si": 0.03, "Hf": 0.09, "In": 0.27, "Th": 0.07}, "threshold_shift_V": 0.576, "largest_force_left_eV_per_angstrom": 0.547, "dopants": {"In": {"effective_coordination_number": 4.65, "oxygen_bond_angstrom": 2.116, "share_of_its_oxygens_on_Si": 0.41, "share_of_its_oxygens_on_Hf": 0.35}, "Th": {"effective_coordination_number": 5.51, "oxygen_bond_angstrom": 2.322, "share_of_its_oxygens_on_Si": 0.43, "share_of_its_oxygens_on_Hf": 0.43}}, "Si_O_Si_bridges": 42, "oxygens_on_one_Si": 12, "O_O_bonds": 0}, "structure_from_the_learned_potentials": {"cell_angstrom": [10.5, 10.5, 30.0], "elements": "O O O O O O O O O O Si O O Si O Si O Si Si Si O O Si O Si Si O O O O O O O O O Si Si Si Si O O O O Si Si Si Si O O O O O O Si O Si Si Si O Si Si O O O Si O O O O O O O O O Hf O O Hf O O O O Hf Hf O Hf Hf O O O O O O O Hf Hf Hf O O O Hf O O O O Hf O O O O O Hf Hf O O O O Hf O O O Hf Hf O O Hf Hf O O O Hf O Hf O O Hf Hf O Hf O Hf O O O O O In O In O Th O O Th O In In O O O Th O O Th O O", "tags": "1111110101100110011011001100011111101000000011001010110101000101010000002122121222221111211211111221122111122212122222112121221122222111112122111111111111111111111111", "positions_angstrom": [[1.679, 4.683, 11.888], [3.969, 4.302, 13.051], [9.967, 10.223, 11.171], [1.687, 0.476, 9.938], [9.908, 4.092, 10.788], [10.014, 3.498, 13.314], [4.453, 9.65, 7.074], [0.702, 10.101, 13.597], [8.537, 1.467, 6.626], [9.207, 6.496, 11.529], [3.273, 4.41, 11.58], [7.376, 3.233, 5.313], [0.946, 4.693, 7.315], [3.703, 0.975, 15.759], [5.758, 10.47, 10.81], [6.876, 3.673, 9.236], [5.668, 2.308, 6.838], [5.16, 9.27, 11.751], [1.999, 2.016, 10.437], [7.638, 4.477, 6.354], [7.496, 4.769, 10.266], [6.955, 2.125, 9.763], [7.037, 1.801, 6.098], [3.736, 7.984, 9.134], [9.464, 2.249, 14.204], [0.152, 10.362, 9.741], [4.227, 7.091, 6.727], [0.634, 2.072, 6.906], [2.06, 8.692, 7.208], [0.784, 7.254, 13.193], [8.964, 9.875, 15.955], [3.936, 5.623, 10.662], [9.01, 8.73, 13.043], [0.966, 2.171, 11.688], [9.034, 6.453, 14.313], [10.15, 5.696, 7.338], [9.653, 7.165, 12.991], [1.544, 3.213, 7.644], [5.978, 0.838, 9.485], [6.539, 0.26, 5.721], [0.088, 8.867, 9.04], [5.784, 6.479, 8.703], [7.687, 3.846, 7.852], [4.573, 2.698, 7.964], [3.484, 4.016, 14.591], [4.722, 6.908, 9.914], [0.469, 8.68, 7.458], [9.09, 5.178, 6.213], [5.463, 7.79, 11.063], [5.279, 3.87, 8.878], [3.571, 9.438, 11.897], [10.352, 9.984, 6.682], [3.334, 2.87, 10.938], [9.842, 10.108, 12.752], [9.738, 0.863, 8.813], [0.4, 3.667, 11.97], [5.798, 6.813, 7.096], [9.031, 5.367, 10.352], [4.536, 1.378, 8.92], [9.944, 0.983, 7.212], [3.575, 8.362, 7.544], [4.589, 4.796, 15.553], [6.461, 5.6, 6.267], [3.344, 7.475, 14.594], [6.073, 9.755, 6.938], [5.929, 9.454, 13.178], [9.519, 5.755, 8.832], [6.605, 8.215, 6.786], [3.15, 3.108, 7.303], [6.627, 10.364, 8.353], [1.504, 2.949, 9.232], [10.481, 7.232, 6.941], [4.614, 1.412, 22.87], [6.779, 8.262, 15.774], [1.112, 8.133, 24.259], [1.109, 9.387, 22.676], [0.605, 8.194, 15.925], [6.36, 5.549, 23.159], [6.359, 5.269, 20.998], [1.114, 6.662, 22.872], [6.36, 4.174, 24.629], [8.108, 9.389, 22.676], [9.861, 5.55, 23.159], [4.613, 2.882, 24.261], [9.334, 2.506, 17.875], [1.15, 3.856, 20.579], [9.952, 1.284, 19.312], [9.741, 2.726, 20.72], [8.111, 6.664, 22.869], [8.104, 7.695, 18.936], [9.884, 0.007, 20.999], [1.114, 4.136, 22.679], [6.697, 2.676, 17.616], [6.343, 0.038, 20.98], [2.766, 6.494, 19.161], [1.086, 9.088, 20.498], [2.836, 1.248, 19.249], [2.863, 1.734, 24.687], [2.861, 4.175, 24.638], [2.927, 7.993, 20.593], [8.118, 3.914, 20.686], [9.856, 1.735, 24.686], [2.863, 6.985, 24.687], [6.45, 2.722, 20.511], [8.107, 2.66, 14.975], [6.443, 6.488, 19.278], [1.053, 7.69, 18.966], [6.361, 9.425, 24.635], [8.112, 1.417, 22.861], [4.611, 6.664, 22.868], [0.954, 10.397, 18.837], [9.859, 0.299, 23.16], [4.543, 3.846, 20.61], [6.36, 6.983, 24.686], [9.861, 6.985, 24.685], [4.617, 9.388, 22.674], [4.608, 4.137, 22.678], [2.861, 0.299, 23.159], [2.912, 2.69, 20.856], [8.074, 0.235, 19.056], [1.11, 1.412, 22.876], [4.661, 9.097, 20.501], [4.613, 8.133, 24.259], [9.823, 8.013, 20.743], [2.862, 9.426, 24.628], [8.111, 2.883, 24.255], [6.252, 1.242, 19.147], [2.855, 10.324, 14.99], [8.111, 4.141, 22.673], [6.366, 1.732, 24.684], [8.11, 8.134, 24.26], [9.86, 4.177, 24.631], [6.364, 0.297, 23.159], [2.879, 5.239, 20.992], [1.188, 2.407, 19.132], [9.895, 6.502, 19.248], [8.104, 9.172, 20.51], [6.37, 8.001, 20.745], [1.111, 2.885, 24.264], [2.788, 10.497, 20.911], [2.862, 5.547, 23.164], [9.856, 9.426, 24.632], [9.853, 5.277, 21.013], [4.434, 2.534, 18.872], [4.804, 7.678, 18.716], [9.594, 6.101, 17.178], [5.057, 3.916, 17.349], [5.246, 0.528, 15.972], [2.357, 8.825, 13.346], [0.094, 1.806, 15.252], [0.763, 10.393, 16.11], [4.546, 5.132, 19.044], [2.802, 1.081, 17.133], [7.042, 10.329, 14.836], [4.656, 10.486, 19.021], [1.547, 6.47, 15.324], [8.915, 7.713, 16.011], [3.695, 2.445, 15.026], [2.89, 6.508, 17.146], [8.147, 5.035, 19.067], [4.832, 7.202, 16.216], [6.409, 5.731, 17.25], [8.954, 0.884, 13.332], [8.401, 4.078, 16.806], [2.001, 4.541, 14.903], [1.113, 5.184, 19.092]]}, "structure_after_r2SCAN": {"cell_angstrom": [10.5, 10.5, 30.0], "elements": "O O O O O O O O O O Si O O Si O Si O Si Si Si O O Si O Si Si O O O O O O O O O Si Si Si Si O O O O Si Si Si Si O O O O O O Si O Si Si Si O Si Si O O O Si O O O O O O O O O Hf O O Hf O O O O Hf Hf O Hf Hf O O O O O O O Hf Hf Hf O O O Hf O O O O Hf O O O O O Hf Hf O O O O Hf O O O Hf Hf O O Hf Hf O O O Hf O Hf O O Hf Hf O Hf O Hf O O O O O In O In O Th O O Th O In In O O O Th O O Th O O", "tags": "1111110101100110011011001100011111101000000011001010110101000101010000002122121222221111211211111221122111122212122222112121221122222111112122111111111111111111111111", "positions_angstrom": [[1.704, 4.641, 11.833], [4.045, 4.231, 12.894], [9.95, 10.219, 11.148], [1.689, 0.452, 9.9], [9.883, 4.112, 10.845], [10.096, 3.458, 13.353], [4.453, 9.65, 7.074], [0.742, 10.106, 13.537], [8.537, 1.467, 6.626], [9.145, 6.567, 11.432], [3.284, 4.37, 11.469], [7.376, 3.233, 5.313], [0.946, 4.693, 7.315], [3.736, 0.908, 15.634], [5.801, 10.46, 10.803], [6.876, 3.673, 9.236], [5.668, 2.308, 6.838], [5.143, 9.274, 11.714], [1.999, 1.984, 10.409], [7.638, 4.477, 6.354], [7.487, 4.764, 10.264], [6.954, 2.126, 9.76], [7.037, 1.801, 6.098], [3.736, 7.984, 9.134], [9.52, 2.232, 14.251], [0.15, 10.359, 9.727], [4.227, 7.091, 6.727], [0.634, 2.072, 6.906], [2.06, 8.692, 7.208], [0.75, 7.254, 13.026], [9.001, 9.858, 15.878], [3.92, 5.607, 10.583], [8.999, 8.76, 13.038], [0.966, 2.144, 11.659], [9.0, 6.423, 14.176], [10.15, 5.696, 7.338], [9.617, 7.181, 12.89], [1.544, 3.213, 7.644], [5.978, 0.838, 9.485], [6.539, 0.26, 5.721], [0.088, 8.867, 9.04], [5.784, 6.479, 8.703], [7.687, 3.846, 7.852], [4.573, 2.698, 7.964], [3.505, 3.933, 14.4], [4.718, 6.907, 9.901], [0.469, 8.68, 7.458], [9.09, 5.178, 6.213], [5.448, 7.771, 11.073], [5.279, 3.87, 8.878], [3.556, 9.494, 11.786], [10.352, 9.984, 6.682], [3.347, 2.816, 10.872], [9.864, 10.117, 12.728], [9.738, 0.863, 8.813], [0.419, 3.642, 11.969], [5.798, 6.813, 7.096], [9.014, 5.367, 10.337], [4.536, 1.378, 8.92], [9.944, 0.983, 7.212], [3.575, 8.362, 7.544], [4.563, 4.797, 15.318], [6.461, 5.6, 6.267], [3.325, 7.366, 14.331], [6.073, 9.755, 6.938], [5.869, 9.473, 13.158], [9.519, 5.755, 8.832], [6.605, 8.215, 6.786], [3.15, 3.108, 7.303], [6.627, 10.364, 8.353], [1.504, 2.949, 9.232], [10.481, 7.232, 6.941], [4.494, 1.388, 22.598], [6.809, 8.27, 15.599], [0.991, 8.109, 23.988], [0.989, 9.363, 22.405], [0.591, 8.071, 15.735], [6.24, 5.524, 22.888], [6.207, 5.249, 20.754], [0.994, 6.637, 22.6], [6.24, 4.15, 24.358], [7.988, 9.365, 22.405], [9.741, 5.526, 22.888], [4.493, 2.857, 23.99], [8.724, 2.909, 18.467], [1.033, 3.864, 20.325], [9.815, 1.342, 19.212], [9.745, 2.675, 20.713], [7.991, 6.64, 22.598], [7.987, 7.793, 18.677], [9.754, -0.003, 20.742], [0.994, 4.111, 22.408], [6.465, 2.746, 17.296], [6.243, 0.031, 20.698], [2.638, 6.514, 18.911], [0.982, 9.092, 20.241], [2.696, 1.288, 19.034], [2.743, 1.71, 24.415], [2.741, 4.15, 24.366], [2.817, 8.008, 20.335], [8.083, 3.857, 20.342], [9.736, 1.711, 24.415], [2.743, 6.961, 24.416], [6.325, 2.736, 20.209], [8.142, 2.644, 14.978], [6.319, 6.54, 19.088], [0.94, 7.734, 18.696], [6.24, 9.401, 24.363], [7.992, 1.393, 22.589], [4.491, 6.639, 22.596], [0.849, 10.439, 18.616], [9.739, 0.275, 22.889], [4.451, 3.875, 20.359], [6.24, 6.958, 24.415], [9.741, 6.961, 24.414], [4.497, 9.364, 22.403], [4.488, 4.112, 22.407], [2.741, 0.275, 22.888], [2.773, 2.702, 20.595], [7.97, 0.284, 18.792], [0.99, 1.388, 22.605], [4.549, 9.128, 20.227], [4.493, 8.109, 23.988], [9.712, 8.018, 20.507], [2.741, 9.402, 24.357], [7.991, 2.859, 23.984], [6.152, 1.298, 18.815], [2.955, 10.176, 14.915], [7.991, 4.117, 22.402], [6.246, 1.708, 24.412], [7.99, 8.109, 23.989], [9.74, 4.152, 24.359], [6.243, 0.272, 22.887], [2.766, 5.248, 20.728], [1.003, 2.45, 18.818], [9.776, 6.538, 19.038], [7.971, 9.198, 20.233], [6.247, 8.005, 20.528], [0.991, 2.86, 23.992], [2.656, 10.501, 20.667], [2.742, 5.522, 22.892], [9.736, 9.402, 24.36], [9.754, 5.246, 20.726], [4.261, 2.607, 18.62], [4.7, 7.776, 18.452], [9.48, 6.063, 16.995], [4.818, 3.979, 17.134], [5.269, 0.488, 15.964], [2.352, 8.804, 13.206], [0.075, 1.752, 15.363], [0.802, 10.263, 16.049], [4.453, 5.21, 18.82], [2.756, 1.082, 16.939], [7.081, 10.337, 14.758], [4.523, 10.581, 18.817], [1.554, 6.374, 15.065], [8.9, 7.711, 15.851], [3.745, 2.357, 14.841], [2.847, 6.465, 16.901], [7.96, 5.243, 18.91], [4.798, 7.266, 15.99], [6.312, 5.765, 17.009], [9.01, 0.903, 13.324], [8.139, 4.212, 16.704], [2.011, 4.42, 14.717], [1.007, 5.227, 18.845]]}, "run_times": ["melt and quench of 2 cells with the learned potential PET-MAD, 64 runs (166 atoms): 2,127 to 7,478 s each on 4 vCPUs (AMD EPYC, Intel Xeon).", "r²SCAN relaxation, 128 runs (166 atoms): 109 to 1,569 s each on 16 vCPUs (AMD EPYC, Intel Xeon).", "HSE06 single point, 4 runs (166 atoms): 486 to 1,029 s each on 16 vCPUs (AMD EPYC, Intel Xeon)."]}